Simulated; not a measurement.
{"formula": "SrMgAu2Al", "space_group": "I-4m2", "property": "electric field gradients and quadrupole couplings", "method": {"name": "r²SCAN", "program": "dft", "known_error": "These runs use's own PAW data, which differ from the ground state's."}, "notes": ["The gradients are for atoms at rest. Vzz is the tensor's principal value of largest size. A coupling is the size of eQVzz/h, for the isotope's tabulated quadrupole moment Q (Stone, IAEA, INDC(NDS)-0833, 2021).", "Spin–orbit coupling is left out, which can move the gradients at and beside Au. In our tests it moved some heavy elements' by next to nothing, and Bi's in Bi₂Se₃ by over half."], "caution": "Some of these results are doubtful; see the notes after them.", "structure": {"cell": {"a": 4.358, "c": 11.826}, "sites": [["Sr", "2a", 0, 0, 0], ["Mg", "2c", 0, 0.5, 0.25], ["Au", "4e", 0, 0, 0.3794], ["Al", "2d", 0, 0.5, 0.75]], "relaxed_in": "r²SCAN", "starting_structure": "a calculated one from the Alexandria database"}, "values": {"sites": {"Sr": {"Vzz_1e21_V_per_m2": 3.76, "asymmetry": 0.0, "isotope": "87Sr", "quadrupole_coupling_size_MHz": 27.7, "highest_NQR_line_MHz": 4.62}, "Mg": {"Vzz_1e21_V_per_m2": 0.48, "asymmetry": 0.0, "isotope": "25Mg", "quadrupole_coupling_size_MHz": 2.3, "highest_NQR_line_MHz": 0.689}, "Au": {"Vzz_1e21_V_per_m2": 18.4, "asymmetry": 0.27, "Vzz_axis": "at right angles to c", "isotope": "197Au", "quadrupole_coupling_size_MHz": 243, "highest_NQR_line_MHz": 123}, "Al": {"Vzz_1e21_V_per_m2": -0.58, "asymmetry": 0.0, "isotope": "27Al", "quadrupole_coupling_size_MHz": 2.05, "highest_NQR_line_MHz": 0.616}}}, "ground_state": {"method": "r²SCAN", "program": "dft", "energy_above_hull_meV_per_atom": 7, "magnetic_order": "none"}, "notes_on_the_results": {"notes": ["By Löwdin's projections in the DFT code, Au's d orbitals hold 9.69 electrons, and dxy + dx²−y² − (dxz + dyz)/2 − dz² is −0.03, with z along the axis of Vzz. These counts move charge from anions to cations, so they compare only between sites with like neighbours, and to about 0.03 electron. A positive imbalance makes Vzz more positive, but uneven p orbitals, which aren't counted, often outweigh it.", "The gradient at Au is less sure than the known error says. Those of linear gold(I) were 11 to 38% too small, and those of square-planar gold(III) up to 1.9 mm/s off, most of all where the measured one is near zero.", "At Sr, Mg and Al, a coarser mesh of k-points may change the gradient by up to a quarter, or by 0.04 × 10²¹ V/m² where it is small."]}, "run_times": {"this_property": ["r²SCAN single point with electric field gradients (5 atoms, 4,000 k-points): 56 s on 4 vCPUs (Intel Xeon).", "r²SCAN single point with electric field gradients on a coarser k-mesh as a check (5 atoms, 1,728 k-points): 60 s on 4 vCPUs (Intel Xeon).", "r²SCAN single point (5 atoms, 864 k-points): 19 s on 4 vCPUs (AMD EPYC).", "Together these used 9.0 vCPU-minutes."]}}